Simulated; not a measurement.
{"formula": "Ba2Cu4USe6", "space_group": "P2_1/c", "property": "orbital make-up of the electronic states", "method": {"name": "r²SCAN, with Löwdin's projections of the states", "program": "our DFT code", "known_error": "In our tests on 61 crystals, our DFT code and VASP agreed within 0.05 eV on a centre and 1 point on a share nine times in ten, but another choice of orbitals often changes a share by 10 to 60% of itself, and typically moves a centre by 0.1 eV, or by 0.3 for an early metal's d and 0.7 for a metal's p."}, "notes": ["Our DFT code projects the states on free atoms' orbitals, made orthogonal by Löwdin's method, and our own script averages over energy, so counts and shares are approximate.", "A shell's centre is the mean energy of the middle 80% of its filled states, over all its element's atoms, and its marks are the means around their 10% and 90% points. Its count includes its share of the bonds, so a formally empty shell has one too.", "Energies are from the valence-band top, and states are counted down to −12 eV, or −17 for Ba 5p, U 6d and Se 4p. A shell may have gaps between its marks, so its centre is a mean and needn't be a level. Weight in a distant band can pull a mark far out, and the centre too.", "In reality the 5f states of U are much changed by spin–orbit coupling and by correlation, which are left out, so their figures are only a rough guide.", "The shares of the highest filled and the lowest empty state are means over any states that are degenerate with them. Those within 0.3 eV can differ, since a flatter band nearby can outweigh that state.", "The rest of the states lies in shells that aren't named, such as most elements' outer s, or in no orbital, as between the atoms. Most metals' empty p shells aren't projected on, so their neighbours' counts and shares take in part of that weight.", "The empty d shell of Ba is projected on for the shares, and not for the counts.", "The d shells of Ba and U are wide enough to take in part of the neighbours' states, so their weight in the filled states can be too high.", "These states are calculated without spin–orbit coupling, which would split Ba 5p and Se 4p.", "The remaining notes are on the crystal's structure and ground state.", "A partly filled 5f shell has several states in r²SCAN, and a calculation can end in one that is up to 0.1 eV per atom above the lowest, with another gap and another ranking of the magnetic orders.", "The ground state's moments on uranium are the spins alone, without the orbital moments that spin–orbit coupling brings. The real moments on uranium, and their order, may be quite different, or they may vanish.", "r²SCAN puts the filled 5f levels of uranium too high and the empty ones too low, so the real gap may be much wider than r²SCAN's.", "r²SCAN can choose the wrong magnetic order, or give one to a crystal that really has none."], "caution": "The crystal's structure or ground state is in some doubt; see the notes after the results.", "structure": {"cell": {"a": 7.297, "b": 9.875, "c": 8.976, "beta": 107.79}, "sites": [["Ba", "4e", 0.482, 0.2345, 0.3739], ["Cu", "4e", 0.0036, 0.5002, 0.8605], ["Cu", "4e", 0.07, 0.7473, 0.2669], ["U", "2a", 0, 0, 0], ["Se", "4e", 0.1055, 0.2159, 0.5276], ["Se", "4e", 0.2841, 0.5533, 0.3499], ["Se", "4e", 0.2885, 0.5618, 0.7917]], "relaxed_in": "r²SCAN", "starting_structure": "a calculated one from the Materials Project"}, "values": {"filled_shells": {"Ba 5p": {"electrons_per_atom": 6.0, "centre_eV": -13.54, "lower_mark_eV": -14.2, "upper_mark_eV": -12.7}, "Cu 3d": {"electrons_per_atom": 9.8, "centre_eV": -2.33, "lower_mark_eV": -3.8, "upper_mark_eV": -1.1}, "U 6d": {"electrons_per_atom": 2.6, "centre_eV": null, "lower_mark_eV": null, "upper_mark_eV": -1.3}, "U 5f": {"electrons_per_atom": 3.0, "centre_eV": -0.69, "lower_mark_eV": -2.5, "upper_mark_eV": -0.1}, "Se 4p": {"electrons_per_atom": 4.9, "centre_eV": -3.24, "lower_mark_eV": -5.1, "upper_mark_eV": -1.0}}, "shares_within_0.3_eV_of_the_valence_band_top_percent": {"U 5f": 70, "Se 4p": 16, "Cu 3d": 10, "Ba 5d": 1, "U 6d": 1, "the rest": 2}, "shares_within_0.3_eV_of_the_conduction_band_bottom_percent": {"U 5f": 75, "Se 4p": 14, "Cu 3d": 4, "Ba 5d": 3, "U 6d": 1, "the rest": 4}, "shares_of_the_highest_filled_state_percent": {"U 5f": 52, "Se 4p": 27, "Cu 3d": 16, "Ba 5d": 1, "the rest": 2}, "shares_of_the_lowest_empty_state_percent": {"U 5f": 80, "Ba 5d": 6, "Se 4p": 5, "U 6d": 2, "Cu 3d": 2, "the rest": 5}, "other_spins_edge_below_the_valence_band_top_eV": 0.34, "other_spins_edge_above_the_conduction_band_bottom_eV": 0.56, "top_and_bottom_have_opposite_spins": false}, "ground_state": {"method": "r²SCAN", "program": "our DFT code", "energy_above_hull_meV_per_atom": 0, "magnetic_order": "ferromagnetic", "kind_of_order_is_decided_in_this_method": false}, "notes_on_the_results": {"notes": ["Part of U 6d lies far down, among the s bands, which pull its lower mark down to −13.4 eV, and can pull its centre too, which comes out at −4.52 eV, so neither is given as a value.", "The highest energy at which Ba 5p holds most of the states is −13.34 eV, with no empty range between that and the next filled states.", "The remaining notes are on the crystal's structure and ground state.", "The magnetic order is undecided, since the lowest states are too close to rank with confidence.", "The gap depends on the order: in r²SCAN and on the same k-points, another state, with opposed spins and no net moment, has a gap that is 0.12 eV wider."]}, "run_times": {"this_property": ["Our DFT code, r²SCAN single point with density of states, with its SCF unconverged, 2 runs (26 atoms, 60 k-points, 336-point k-mesh for the density of states, spin-polarised): 6.2 to 6.8 min each on 16 vCPUs (AMD EPYC).", "Our DFT code, r²SCAN single point with density of states, 2 runs (26 atoms, 60 k-points, 336-point k-mesh for the density of states, spin-polarised): 14 to 15 min each on 32 vCPUs (AMD EPYC).", "Together these used 19 vCPU-hours.", "Of these, the runs added for the analysis of the shells (methods run: r²SCAN) used 9.0 vCPU-hours.", "Of these, the runs added for the analysis of the band edges (methods run: r²SCAN) used 9.6 vCPU-hours.", "A calculation may also rest on runs that weren't added for it."]}}